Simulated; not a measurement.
{"formula": "CsTi2Br7", "space_group": "P2_1/m", "property": "relaxed structure and formation energy", "method": {"name": "r²SCAN+U+rVV10 (U = 1.4 eV on Ti)", "program": "dft", "known_error": "On oxides and halides with a U in our tests, it missed measured formation enthalpies by 0.03 eV per atom and volumes by 2% on average. Its competing phases and elements may have used any of our builds. Put on one zero, their energies agreed within 0.13 meV per atom in nine of ten, but about one magnetic run in fifty ended in another state."}, "notes": ["A learned potential took the relaxation's first steps, and DFT finished it. No distortion of lower symmetry was looked for, except any that an order of spins or orbitals brings, so the crystal may be unstable against one.", "The hull is built from a list of measured and predicted phases of these elements, in the same method. Most of those were relaxed by a learned potential and then loosely by DFT, which in a few left the potential's cell as it was.", "The energies of the metals with a U, and of O₂, F₂ and Cl₂, each have a shift that is fitted to measured formation enthalpies.", "A label such as Br1 counts that element's sites, in the structure's order.", "The formation energy is relative to bcc Cs, Ti's fitted energy and solid Br₂.", "Our list of phases has no other structure of this formula, so none was compared.", "In our tests on five chlorides and bromides, the gap in r²SCAN with a U was up to 1.5 eV too narrow.", "r²SCAN+U+rVV10 can choose the wrong magnetic order, or give one to a crystal that really has none.", "A U can give moments to a compound with one d electron that really has none, as it does the metal SrVO₃, and VO₂, whose ions really pair."], "caution": "Some of these results are doubtful; see the notes after them.", "structure": {"cell": {"a": 6.634, "b": 12.314, "c": 7.57, "beta": 91.11}, "sites": [["Cs", "2e", 0.0693, 0.25, 0.3668], ["Ti", "4f", 0.4049, 0.1112, 0.8572], ["Br", "2e", 0.1002, 0.25, 0.8683], ["Br", "2e", 0.5585, 0.25, 0.0966], ["Br", "2e", 0.563, 0.25, 0.6322], ["Br", "4f", 0.2476, 0.0017, 0.6257], ["Br", "4f", 0.2615, 0.5012, 0.1171]], "relaxed_in": "r²SCAN+U+rVV10 (U = 1.4 eV on Ti)", "before_relaxation": {"source": "a guess, made by putting other elements into another crystal's structure, and relaxing or resizing it with learned potentials", "space_group": "P2_1/m", "cell": {"a": 6.96, "b": 11.89, "c": 7.915, "beta": 93.09}, "sites": [["Cs", "2e", 0.0606, 0.25, 0.3666], ["Ti", "4f", 0.4091, 0.1321, 0.8654], ["Br", "2e", 0.1059, 0.25, 0.8911], ["Br", "2e", 0.563, 0.25, 0.1104], ["Br", "2e", 0.5872, 0.25, 0.6568], ["Br", "4f", 0.2504, 0.0192, 0.635], ["Br", "4f", 0.2843, 0.5019, 0.1021]]}}, "values": {"formation_energy_eV_per_atom": -1.597, "energy_above_hull_meV_per_atom": 0, "band_gap_eV": 1.88, "gap_is_direct": false, "least_direct_gap_eV": 1.89, "density_g_per_cm3": 4.23, "volume_Å3_per_atom": 30.92, "magnetic_order": "antiferromagnetic", "kind_of_order_is_decided_in_this_method": true, "net_moment_μB_per_formula_unit": 0.0, "dimensions_of_bonding": 3, "is_polar": false, "nearest_neighbours_Å": {"Ti–Br": 2.43, "Cs–Br": 3.75}, "neighbours": {"Cs": "12 Br at 3.75 to 3.95 Å [CsBr₁₂ anticuboctahedron]", "Ti": "6 Br at 2.43 to 2.68 Å [TiBr₆ octahedron, uneven bonds, angles 81 to 97°]", "Br1, Br2 and Br3": "2 Ti at 2.64 to 2.68 Å (79 to 81° apart) and 2 Cs at 3.78 to 3.95 Å", "Br4": "1 Ti at 2.43 Å and 2 Cs at 3.75 and 3.81 Å", "Br5": "2 Ti at 2.60 Å (91° apart) and 1 Cs at 3.85 Å"}, "shortest_distances_of_other_pairs_Å": {"Ti–Ti": 3.42}, "lowest_mixture_of_other_formulas": [{"formula": "TiBr3", "space_group": "P-1", "share_of_atoms": 0.533, "formation_energy_eV_per_atom": -1.432, "structure_is_from": "the Materials Project"}, {"formula": "Cs3Ti2Br9", "space_group": "Cmc2_1", "share_of_atoms": 0.467, "formation_energy_eV_per_atom": -1.778, "structure_is_by_analogy": true}], "energy_above_that_mixture_meV_per_atom": -4}, "notes_on_the_results": {"notes": ["Through its 6 Br, Ti shares a face with 1 Ti, and an edge with 1 Ti. That count leaves out Cs.", "Occupations of the d shells' natural orbitals, out of 1 for each spin, with U = 1.4 eV on Ti: Ti, majority 0.98, 0.31, 0.22, 0.13, 0.12 and minority 0.25, 0.21, 0.10 × 2, 0.06.", "The electrons with a U may settle in several states, and this is the lowest that a search found in this cell.", "The band gap is indirect, from a point near k = (0.18, 0.5, −0.08) to the zone-boundary point k = (0.5, 0.5, 0). The least direct gap lies at the zone-boundary point k = (0.5, 0, 0). Here k is in the reciprocal axes of the conventional cell."]}, "run_times": {"relaxation_and_ground_state": ["The learned potential PET-MAD, first guess at the structure, which DFT may not use (20 atoms): 11 s on 4 vCPUs (AMD EPYC).", "r²SCAN+U+rVV10 single point, 2 runs (20 atoms, 18 k-points, spin-polarised): 54 s to 5.3 min each on 16 vCPUs.", "r²SCAN+U+rVV10 search for the lowest filling of the orbitals, 2 runs (20 atoms, 4 k-points, spin-polarised, light settings): 82 s to 7.7 min each on 4 vCPUs (Intel Xeon).", "r²SCAN+U+rVV10 single point, 20 runs (spin-polarised): from 15 s (20 atoms, 12 k-points, light settings) to 62 s (20 atoms, 18 k-points) on 16 vCPUs (Intel Xeon), summing to 8.9 min.", "r²SCAN+U+rVV10 single point, 8 runs (20 atoms, light settings): from 20 s (12 k-points) to 1.7 min (12 k-points, spin-polarised) on 4 vCPUs (Intel Xeon), summing to 7.6 min.", "r²SCAN+U+rVV10 relaxation, 3 runs (20 atoms, spin-polarised): from 58 s (18 k-points, 5 steps) to 89 s (36 k-points, 8 steps) on 16 vCPUs (Intel Xeon), summing to 3.6 min.", "r²SCAN+U+rVV10 single point with band energies, 2 runs (20 atoms, 64 k-points, spin-polarised): 70 s (bands at 43 k-points) and 80 s (bands at 61 k-points) on 16 vCPUs (Intel Xeon).", "Together these used 6.8 vCPU-hours."]}}